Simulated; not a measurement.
{"formula": "CuZn", "space_group": "Pm-3m", "property": "relaxed structure and ground state", "method": {"name": "optB88-vdW", "program": "VASP 6.6.1", "in_general": "The crystal is relaxed with density functional theory in VASP, a plane-wave PAW code, using optB88-vdW, a nonlocal van der Waals functional, with spin. DFT starts from a learned potential's guess (PET-MAD or PET-OMat) where that lies near the starting structure, and from the starting structure too where the guess goes far. A few collinear magnetic orders are tried wherever a moment survives, and the relaxation keeps the starting symmetry unless such an order lowers it. All this is at 0 K, for perfectly ordered crystals, without zero-point energy, spin–orbit coupling or a Hubbard U. VASP gives the energies, forces and stresses, and our own optimiser moves the atoms and the cell, with the stress corrected for the finite cutoff."}, "structure": {"cell": {"a": 2.961}, "sites": [["Cu", "1a", 0, 0, 0], ["Zn", "1b", 0.5, 0.5, 0.5]], "relaxed_in": "optB88-vdW", "starting_structure": "a measured one from the Crystallography Open Database", "before_relaxation": {"space_group": "Pm-3m", "cell": {"a": 2.945}, "sites": [["Cu", "1a", 0, 0, 0], ["Zn", "1b", 0.5, 0.5, 0.5]]}}, "values": {"volume_Å3_per_atom": 12.98, "density_g_per_cm3": 8.24, "formation_energy_eV_per_atom": -0.078, "band_gap_eV": 0.0, "magnetic_order": "none"}, "measured": ["Measured at an unlisted temperature: a = 2.945 Å (Wyckoff, Crystal Structures, volume 1, 1963; COD 9008814). The relaxed volume is 1.6% larger."], "notes_on_the_results": {"notes": ["Relaxed CuZn: space group Pm-3m, 2 atoms in the primitive cell, 12.98 Å³ per atom, 8.24 g/cm³", "Neighbours: Cu has 8 Zn at 2.56 Å and 6 Cu at 2.96 Å. Zn has 8 Cu at 2.56 Å and 6 Zn at 2.96 Å.", "Formation energy: −0.078 eV per atom, from fcc Cu (space group Fm-3m) and hcp Zn (space group P6_3/mmc).", "Magnetism: no moments. No lower state came from starting with parallel spins.", "Band gap (optB88-vdW): none, so it is a metal. The density of states at the Fermi level, averaged over about 0.1 eV, is 0.25 per eV per atom."]}, "run_times": {"this_calculation": ["VASP, optB88-vdW single point, 3 runs (2 atoms, light settings): from 9 s (256 k-points, spin-polarised) to 10 s (1,458 k-points, spin-polarised) on 16 vCPUs, summing to 28 s.", "The learned potential PET-OMat, finite-difference Hessian to precondition DFT's relaxation, 2 runs (2 atoms): 7 to 10 s each on 4 vCPUs (Intel Xeon).", "VASP, optB88-vdW relaxation, 2 runs (2 atoms, 3 steps): 30 s (2,048 k-points) and 30 s (4,394 k-points) on 16 vCPUs.", "VASP, optB88-vdW single point with band energies (2 atoms, 13×13×13 k-mesh, bands at 146 k-points): 17 s on 16 vCPUs (AMD EPYC).", "Together these used 29 vCPU-minutes."]}}